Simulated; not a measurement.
{"formula": "CoPd7", "space_group": "I4/mmm", "property": "surface energy and work function", "of": {"face": "(1 0 1)", "terminations": ["Pd, with Pd at 0.48 Å, Pd at 0.93 Å, Pd at 1.39 Å, Pd at 1.87 Å, Pd at 2.35 Å and Co at 2.81 Å beneath it as cut", "Pd, with Co at 0.45 Å beneath it as cut"]}, "method": {"name": "r²SCAN on a slab", "program": "dft", "known_error": "In our r²SCAN tests on four faces of Fe and Ni, work functions were 0.25 to 1.0 eV too low, and Fe's mean surface energy matched measurement; other magnets' are untested."}, "notes": ["The slab was started in the crystal's magnetic order, and no other was tried at the face.", "The surface stress is rough: in our test on one face of a metal, it went from 0.8 to 1.9 N/m with the mesh and the thickness.", "The moments are sizes, for each element's outermost atoms, however deep those lie. Each is within a sphere whose radius is about 0.4 of its atom's shortest bond, so a change in that bond at the face changes the value by that alone.", "The cut breaks 44.9 Pd–Pd (2.71 to 2.81 Å) and 12.8 Co–Pd (2.71 to 2.73 Å) bonds per nm², for the two new faces together.", "The slab's two sides differ, so its energy and stress are their means, and any pair of numbers is in the order of the terminations.", "The slab is bare and stoichiometric. A learned potential (PET-OMat) chose its cut and starting positions, from which r²SCAN relaxed it, with its middle held. A reconstruction may have been missed, and no other thickness was tried.", "The remaining notes are on the crystal's structure and ground state.", "r²SCAN puts the magnetic metals Cr, Fe and Co too low in energy beside many of their compounds, so one that has been made can seem unstable, most of all where that element is among its competing phases.", "r²SCAN can give a metal moments that are too large, or that the real one lacks, and can choose the wrong order."], "values": {"mean_surface_energy_J_per_m2": 1.87, "work_function_eV": [4.85, 4.68], "mean_tensile_surface_stress_averaged_over_directions_N_per_m": 2.0, "outer_atoms_move_out_from_slab_middle_A": [{"Pd": -0.11}, {"Pd": -0.04}], "moment_within_spheres_of_topmost_atoms_μB": [{"Pd": 0.21, "Co": 2.39}, {"Pd": 0.32, "Co": 2.39}], "their_moment_within_spheres_in_the_crystal_μB": [{"Pd": 0.21, "Co": 2.36}, {"Pd": 0.35, "Co": 2.36}]}, "structure": {"cell": {"a": 3.863, "c": 15.661}, "sites": [["Co", "2a", 0, 0, 0], ["Pd", "2b", 0, 0, 0.5], ["Pd", "4e", 0, 0, 0.2513], ["Pd", "8g", 0, 0.5, 0.121]], "relaxed_in": "r²SCAN", "starting_structure": "a calculated one from the Alexandria database", "slab": {"atoms": 24, "thickness_A": 11.3, "surface_cell": {"a": 3.86, "b": 8.29, "gamma": 103.5}}}, "ground_state": {"method": "r²SCAN", "program": "dft", "energy_above_hull_meV_per_atom": 11, "magnetic_order": "ferromagnetic"}, "notes_on_the_results": {"notes": ["Another cut of this face gives 1.89 J/m², as the mean of its two sides.", "Another cut of this face gives 1.9 J/m²."]}, "run_times": {"this_property": ["The learned potential PET-OMat, first guess at the structure, which DFT may not use (8 atoms): 8 s on 4 vCPUs (Intel Xeon).", "The learned potential PET-OMat, screening and relaxations of candidate slabs, 3 runs (at most 96 atoms): from 26 s (1 face) to 3.2 min (14 faces) on 16 vCPUs (AMD EPYC), summing to 4.2 min.", "r²SCAN relaxation in a fixed cell, 4 runs (spin-polarised, cell with vacuum): from 4.1 min (40 atoms, 28 k-points, 4 steps) to 6.0 min (24 atoms, 50 k-points, 5 steps) on 16 vCPUs, summing to 21 min.", "r²SCAN relaxation in a fixed cell (16 atoms, 100 k-points, spin-polarised, cell with vacuum, 4 steps): 4.2 min on 4 vCPUs (Intel Xeon Platinum 8375C).", "r²SCAN single point, 9 runs (spin-polarised): from 40 s (16 atoms, 196 k-points, cell with vacuum) to 7.6 min (24 atoms, 98 k-points, cell with vacuum) on 16 vCPUs, summing to 38 min.", "Together these used 17 vCPU-hours.", "These runs were for 5 cuts of its faces together."]}}